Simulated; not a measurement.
{"property": "XPS core-level shifts at a defect", "host": "α-Al₂O₃", "formula": "Al2O3", "space_group": "R-3c", "defect": "Ca on a site of Al next to Hf on a site of Al", "symbol": "Ca_Al–Hf_Al(-2)", "charge": -2, "series": ["Core-level shifts of Hf in α-Al₂O₃", "Core-level shifts of the host's atoms around a guest on a site of Al next to Hf on a site of Al in α-Al₂O₃"], "method": "Every value is calculated by DFT, and not measured, in the plane-wave PAW program VASP 6.6.1. The cell has 190 sites, on a lattice from r²SCAN in our DFT code, with one mean-value k-point, a cutoff of 410 eV and the PAW files Al_GW, Ca_sv, Hf_sv_GW and O. The start is the lowest state of this charge in an earlier search of many sites, shapes and spins, in r²SCAN and HSE06. Its relaxation is in the meta-GGA r²SCAN, as a closed shell. That state's bonds, charges and core levels are used to choose at most three atoms, within 5.5 Å of the defect. On that structure, r²SCAN, the screened hybrid HSE06 and the GGA PBEsol give each one's binding energy as the difference of two total energies (ΔSCF), without and with a whole core hole. Its electron leaves the cell, the valence electrons relax, and the atoms and the other core electrons are held. The hole has no spin, and there is no spin–orbit coupling. Such an energy holds a constant of the PAW file, so only its shift is given, from a reference in the same supercell. Our own code aligns each cell with the perfect one by its far atoms' core levels, and takes out the potential of a charged defect's images, as Kumagai and Oba's point charges (Phys. Rev. B 89, 195205) in the crystal's calculated static permittivity. Bader charges are from critic2, with the smooth valence density summed in the whole density's basins, so they can differ from all-electron ones. The warm-ups start from neutral atoms' density, which in a charged cell draws a harmless warning from VASP's mixer (BRMIX).", "definitions": "A positive shift is to a higher binding energy. It's that between two peaks of one sample, with one Fermi level, in the limit of few defects. A defect that moves the Fermi level also moves all the peaks together, which isn't counted. A charged defect's own potential is counted, with no screening by free carriers or by a nearby defect of the other sign. The initial-state part is from the Kohn–Sham core level in the ground state, and the screening part is the rest, which is negative where the electrons screen the hole better than at the reference. The final state is the one that an SCF with a closed shell reached, and there are no satellites, widths or intensities. Few atoms lie beside a dilute defect, so a shift doesn't show that its peak could be seen. A small v is a vacancy.", "lab_check": "This method missed its lab check, whose mark was a mean miss of 25%. On 36 shifts of a host's atom with one or two known bonds changed, r²SCAN's mean miss was 0.63 eV, or 56% of the measured shifts' mean size (59% in HSE06 and 52% in PBEsol). Of the 34 that were measured at 0.3 eV or more, it gave 33 the right sign and 1 almost no shift, but it gave the smaller shift of Si–H in silicon the wrong sign. All are lines of O, C, Si, Ge or As, so no metal's line was checked, and none was measured at a lone defect in a bulk crystal. They are of the same bond at a surface, at an interface or in a film, where its strain, screening and charge differ. Our shift was too large in 13 of the 14 where our defect was charged (mostly O–H), and too small in 15 of the 22 where it was neutral. On 6 shifts between two forms of a guest, mostly in heavily doped or implanted samples, r²SCAN's mean miss was 2.55 eV (89%), with every sign right. Most of that miss is from two shifts in SiO₂ between forms of opposite charge, which it made about 2.5 times too large.", "known_error": "In our tests in r²SCAN, a cell about twice as large moved 35 shifts at 16 charged defects by a mean 0.02 eV (1.5% of their mean size) and at most 0.08, and 12 shifts at 6 neutral ones by a mean 0.04 eV (6%) and at most 0.15, at a deep defect in silicon. A cutoff of 600 eV with harder PAW files for the light elements moved 20 shifts by a mean 0.01 eV (0.7%). Like atoms' core levels in the perfect cells differ by up to 0.04 eV, and mostly by under 0.01, so a shift of under 0.1 eV means little. Searching 61 defects again, with three times the random moves, found a lower state at 7 of their 183 stable charges (4%).", "notes": ["In our tests on a few gas molecules, this PAW file for Hf, with its frozen core, made Hf 4f shifts from the HfO₂ molecule's line about 0.3 eV (19%) larger than all-electron ΔSCF's in PySCF."], "lines": [{"line": "Ca 2p", "atom": "Ca1", "which": "the defect's own Ca", "neighbours_in_r²SCAN": "7 O at 2.08 to 2.48 Å", "Bader_charge_in_r²SCAN_e": 1.49, "against": "the line of Ca_Al(-1) in the same crystal", "no_value": {"r²SCAN": "With the core hole, the electrons didn't pass our tests of convergence."}}, {"line": "Hf 4f", "atom": "Hf2", "which": "the defect's own Hf", "neighbours_in_r²SCAN": "6 O at 2.03 to 2.20 Å and 1 Al at 2.57 Å", "Bader_charge_in_r²SCAN_e": 1.72, "against": "the line of Hf_Al(+1) in the same crystal", "shift_eV": {"r²SCAN": -3.83, "HSE06": -3.87, "PBEsol": -3.51}, "agreement_between_methods": "The three methods agree on the sign. They span 0.36 eV, or 10% of their mean size.", "parts_in_r²SCAN_eV": {"initial_state": -3.4, "screening": -0.43}, "alignment_and_images_included_in_r²SCAN_eV": -0.99, "reference_sites_in_r²SCAN": [{"neighbours": "6 O at 1.97 to 2.12 Å", "Bader_charge_e": 2.6}]}, {"line": "O 1s", "atom": "O6", "which": "the O whose bonds the defect changes most, or one of several such, which is on or near a site of its own, 2.1 Å from the nearest part of the defect", "neighbours_in_r²SCAN": "2 Al at 1.82 Å, 1 Ca at 2.08 Å and 1 Hf at 2.09 Å", "Bader_charge_in_r²SCAN_e": -1.53, "against": "the line of O in the perfect crystal", "shift_eV": {"r²SCAN": -2.02, "HSE06": -1.97, "PBEsol": -1.9}, "agreement_between_methods": "The three methods agree on the sign. They span 0.12 eV, or 6% of their mean size.", "parts_in_r²SCAN_eV": {"initial_state": -1.89, "screening": -0.13}, "alignment_and_images_included_in_r²SCAN_eV": -0.57, "reference_sites_in_r²SCAN": [{"neighbours": "4 Al at 1.86 to 1.97 Å", "Bader_charge_e": -1.67}]}], "structure_in_r²SCAN": {"shape": "One Ca lies 0.37 Å from a 6-fold site of Al, with 7 O at 2.08 to 2.48 Å. One Hf lies 0.38 Å from a 6-fold site of Al, with 6 O at 2.03 to 2.20 Å and 1 Al at 2.57 Å. Those two atoms are 3.19 Å apart. Of the host's other atoms, these have drawn apart: Al–O from 1.97 to 2.87 Å.", "largest_force_eV_per_Å": 0.02, "nearest_and_most_shifted_atoms": {"columns": "atom, x, y and z (Å from the defect's middle), Bader charge (e), and initial-state shift (eV; Al 2p, Ca 2p, Hf 4f and O 1s) from its own site in the perfect crystal, or for one of the defect's own atoms from its reference", "rows": ["Ca1 1.150 -0.697 -0.854 +1.49 -0.31", "Hf2 -1.149 0.698 0.854 +1.72 -3.40", "O3 -0.012 -0.914 1.332 -1.55 -1.53", "O4 -3.002 0.745 1.705 -1.56 -1.49", "O5 -0.278 2.360 1.743 -1.57 -1.74", "O6 0.488 1.207 -0.334 -1.53 -1.89", "O7 0.146 -2.506 -0.494 -1.62 -1.92", "O8 3.179 -0.784 -0.314 -1.62 -1.41", "O9 -1.904 -0.920 -0.407 -1.61 -0.96", "O10 -2.177 2.218 -0.366 -1.62 -1.06", "O11 -0.317 -0.703 -2.625 -1.64 -1.25", "O12 2.026 -1.967 -2.619 -1.64 -1.28", "O13 1.971 0.692 -2.602 -1.64 -1.30", "Al14 -1.113 0.712 3.426 +2.06 -2.42", "Al15 -1.173 -2.079 -1.765 +2.50 -0.87", "Al16 1.300 2.244 0.917 +2.50 -1.24"]}, "references": {"Ca_Al(-1)": "One Ca lies on a 6-fold site of Al, with 6 O at 2.08 to 2.29 Å.", "Hf_Al(+1)": "One Hf lies on a 6-fold site of Al, with 6 O at 1.97 to 2.12 Å."}, "primitive_cell_Å": ["-4.7596 0.0000 0.0000", "2.3798 -4.1219 0.0000", "-2.3798 1.3740 4.3321"], "supercell_matrix": [[-2, -3, -1], [0, 2, -1], [3, 0, -1]], "nearest_image_Å": 12.7}, "run_times": ["r²SCAN relaxation in VASP, with core levels and a triplet's single point, 3 runs (190 atoms): 558 to 6,136 s each on 16 vCPUs (AMD EPYC, Intel Xeon).", "r²SCAN relaxation of the perfect cell in VASP, with core levels and Bader charges (190 atoms): 284 s on 16 vCPUs (AMD EPYC).", "r²SCAN single point in VASP, and its Bader charges in critic2, 4 runs (190 atoms): 166 to 267 s each on 16 vCPUs (AMD EPYC).", "r²SCAN single points without a core hole and with each, in VASP, from a semilocal warm-up, 4 runs (190 atoms): 305 to 2,121 s each on 16 vCPUs (AMD EPYC, Intel Xeon).", "HSE06 single point without a core hole, in VASP, from a semilocal warm-up, 3 runs (190 atoms): 979 to 1,500 s each on 16 vCPUs (AMD EPYC).", "HSE06 single point with a core hole, in VASP, from a semilocal warm-up, 4 runs (190 atoms): 1,090 to 1,509 s each on 16 vCPUs (AMD EPYC).", "PBEsol single points without a core hole and with each, in VASP, from a semilocal warm-up, 3 runs (190 atoms): 247 to 572 s each on 16 vCPUs (AMD EPYC).", "PBEsol single point without a core hole, in VASP, from a semilocal warm-up (190 atoms): 63 s on 16 vCPUs (Intel Xeon)."]}